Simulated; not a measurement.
{"formula": "Eu5O4(SeO3)2Br3", "space_group": "C2/m", "property": "band gap", "method": {"name": "HSE06, without phonons or spin–orbit coupling", "program": "dft", "known_error": "We have no test on trivalent europium, whose empty 4f level may set the gap, and in our tests on three chalcogenides of divalent europium, whose gaps start from 4f levels, HSE06 was 1 to 1.5 eV narrower than the measured gap."}, "notes": ["HSE06 with spin–orbit coupling isn't set up here for magnets.", "Spin–orbit coupling, which is left out, splits a partly filled f shell, and may change this gap markedly.", "The remaining notes are on the crystal's structure and ground state.", "r²SCAN puts Eu's filled 4f levels too high, which narrows the gap of a compound of divalent Eu or closes it, and its volume can be 5% too small. It also binds trivalent Eu too weakly, by about 0.6 eV for each Eu atom beyond its usual error, in our test against measurement.", "r²SCAN can choose the wrong magnetic order, or give one to a crystal that really has none."], "caution": "The crystal's structure or ground state is in some doubt; see the notes after the results.", "structure": {"cell": {"a": 12.617, "b": 5.471, "c": 10.183, "beta": 87.46}, "sites": [["Eu", "2a", 0, 0, 0], ["Eu", "4i", 0.2943, 0, 0.8949], ["Eu", "4i", 0.3889, 0, 0.2342], ["Se", "4i", 0.0805, 0, 0.3015], ["Br", "2d", 0, 0.5, 0.5], ["Br", "4i", 0.182, 0, 0.6336], ["O", "4i", 0.2086, 0, 0.2516], ["O", "8j", 0.0433, 0.2381, 0.2003], ["O", "8j", 0.1471, 0.2524, 0.9423]], "relaxed_in": "r²SCAN", "starting_structure": "a guess, made by putting other elements into another crystal's structure, and relaxing or resizing it with learned potentials"}, "values": {"band_gap_eV": 2.23, "gap_type": "direct", "valence_top_at": "Γ", "conduction_bottom_at": "Γ", "least_direct_gap_eV": 2.23, "band_gap_with_spin_orbit_eV": null}, "ground_state": {"method": "r²SCAN", "program": "dft", "energy_above_hull_meV_per_atom": 0, "band_gap_eV": 0.09, "magnetic_order": "ferromagnetic", "kind_of_order_is_decided_in_this_method": false}, "notes_on_the_results": {"notes": ["Both edges belong to the majority spin.", "The remaining notes are on the crystal's structure and ground state.", "Its Eu has a moment of about 6 μB, which marks it as trivalent, or nearly so. The real trivalent ion has no moment in its ground state, since its orbital moment, which is left out here, cancels its spin. r²SCAN also puts its one empty majority-spin 4f level at or just above the Fermi level, which closes any real gap or makes it far too narrow.", "The magnetic order is undecided, since the lowest states are too close to rank with confidence."]}, "run_times": {"this_property": ["HSE06 single point with band energies (20 atoms, 24 k-points, bands at 4 k-points, spin-polarised): 2.7 min on 16 vCPUs (Intel Xeon)."]}}